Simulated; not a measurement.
{"formula": "Ni2CoBr6", "space_group": "C2/m", "property": "refractive index and optical absorption", "method": {"name": "r²SCAN+U+rVV10 by independent particles, moved to HSE06's gap, without excitons, local fields, phonons or spin–orbit coupling", "program": "dft", "known_error": "We have no test on magnets, and in our tests on 54 other crystals with direct gaps over 1.2 eV, it missed the refractive index measured below the gap by 3% on average."}, "notes": ["In a magnet one shift for all transitions is crude, and those within an ion's own shell, which colour many such crystals, are missing. Local fields would lower the index and the absorption most for light polarised perpendicular to its layers. In our tests on four layered semiconductors, that index less the one within the layers was 0.2 to 0.6 too high, so a large birefringence may be half the real one, and a small one many times too small or of the wrong sign.", "The onsets share the error of HSE06's gap. In our tests on 44 magnetic insulators of 3d metals, HSE06 missed the measured gap, mostly an edge of absorption, by 0.7 eV on average, and was usually too wide.", "The remaining notes are on the crystal's structure and ground state.", "In our tests on five chlorides and bromides, the gap in r²SCAN with a U was up to 1.5 eV too narrow.", "r²SCAN+U+rVV10 can choose the wrong magnetic order, or give one to a crystal that really has none."], "values": {"refractive_index_at_long_wavelengths": 2.07, "electronic_permittivity": 4.28, "refractive_index_at_589_nm": 2.14, "refractive_index_at_589_nm_by_polarisation": {"at 29° from a": 2.09, "at 45° from c": 2.17, "along b": 2.17}, "birefringence_at_long_wavelengths": 0.071, "birefringence_at_589_nm": 0.082, "abbe_number": 19, "onset_of_direct_absorption_at_1_per_μm_eV": 3.73, "onset_above_band_gap_eV": 0.31, "onset_of_direct_absorption_at_10_per_μm_eV": 3.92, "direct_absorption_at_589_nm_per_μm": 0, "efficiency_of_an_ideal_solar_cell_0.5_μm_thick_by_direct_absorption_percent": 0.7}, "structure": {"cell": {"a": 13.801, "b": 3.684, "c": 8.846, "beta": 106.12}, "sites": [["Ni", "4i", 0.3326, 0, 0.665], ["Co", "2a", 0, 0, 0], ["Br", "4i", 0.0347, 0, 0.3039], ["Br", "4i", 0.3001, 0, 0.3668], ["Br", "4i", 0.3641, 0, 0.9638]], "relaxed_in": "r²SCAN+U+rVV10 (U = 2.4 eV on Ni and 2.3 eV on Co)", "starting_structure": "a calculated one from the Alexandria database"}, "ground_state": {"method": "r²SCAN+U+rVV10", "program": "dft", "energy_above_hull_meV_per_atom": 1, "magnetic_order": "antiferromagnetic"}, "notes_on_the_results": {"notes": ["Every transition is moved up by 0.89 eV, which makes the least direct gap 3.48 eV, as in HSE06. The band gap in HSE06 is 3.42 eV, and without phonons nothing is absorbed between the two.", "The transition across r²SCAN+U+rVV10's least direct gap is weak: its Kane energy 2|p|²/m is 0.02 eV, as a mean over polarisations. The first transition at that point whose mean Kane energy is 1 eV or more lies 1.45 eV higher.", "The polarisations' onsets lie close together: their spread, from where one reaches 1 per μm to where all do, is 0.04 eV.", "Up to 10 eV, the mean ε₂, smoothed by 0.1 eV, has peaks of 3.3 at 4.2 eV, 2.5 at 5.4 eV and 7.2 at 8.3 eV."]}, "run_times": {"this_property": ["HSE06 single point with band energies (18 atoms, 24 k-points, bands at 6 k-points, spin-polarised): 1.7 min on 16 vCPUs (Intel Xeon).", "r²SCAN+U+rVV10 single point with independent-particle optics (18 atoms, 100 k-points, 205 bands, k·p interpolation between the k-points, spin-polarised): 74 s on 16 vCPUs (AMD EPYC).", "r²SCAN+U+rVV10 single point with independent-particle optics (18 atoms, 100 k-points, 1 k-point for the optics, 66 empty bands, spin-polarised): 71 s on 16 vCPUs (Intel Xeon).", "Together these used 65 vCPU-minutes."]}}